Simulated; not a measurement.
{"formula": "Sr2Pd3Sn5", "space_group": "Ibam", "property": "relaxed structure and formation energy", "method": {"name": "r²SCAN", "program": "dft", "known_error": "On alloys and other crystals with few anions or none in our tests, it missed measured formation enthalpies by 0.05 eV per atom and volumes by 1.5% on average. Its competing phases and elements may have used any of our builds. Put on one zero, their energies agreed within 0.13 meV per atom in nine of ten, but about one magnetic run in fifty ended in another state."}, "notes": ["A learned potential took the relaxation's first steps, and DFT finished it. No distortion of lower symmetry was looked for, except any that an order of spins or orbitals brings, so the crystal may be unstable against one.", "The values with spin–orbit coupling rest on a further run, with no atom moved. All the others leave it out.", "The hull is built from a list of measured and predicted phases of these elements, in the same method. Most of those were relaxed by a learned potential and then loosely by DFT, which in a few left the potential's cell as it was.", "In our tests the cohesive energies of 22 transition metals missed by 0.4 eV per atom on average, and a compound carries its elements' errors in proportion.", "The states at the Fermi level are averaged over about 0.1 eV.", "A label such as Pd1 counts that element's sites, in the structure's order.", "The formation energy is relative to fcc Sr (ferromagnetic in r²SCAN, unlike the real metal; the moments lower that metal by about 8 meV per Sr atom), fcc Pd (ferromagnetic in r²SCAN, unlike the real metal; the moments lower that metal by about 10 meV per Pd atom) and grey Sn.", "Our list of phases has no other structure of this formula, so none was compared.", "r²SCAN puts grey tin, the reference for Sn, about 0.1 eV per atom too far below white tin, the metal (against the real difference in Mehl et al., arXiv:2010.07168). So a metal's formation energy can be about 0.1 eV too high for each Sn atom, as our fit to measured intermetallics also finds, with a wide scatter. That changes its energy above the hull only where elemental Sn is a competing phase."], "structure": {"cell": {"a": 11.272, "b": 13.003, "c": 6.601}, "sites": [["Sr", "8j", 0.2355, 0.3615, 0], ["Pd", "4a", 0, 0, 0.25], ["Pd", "8j", 0.1133, 0.6343, 0], ["Sn", "4b", 0.5, 0, 0.25], ["Sn", "8g", 0, 0.2335, 0.25], ["Sn", "8j", 0.1563, 0.0961, 0]], "relaxed_in": "r²SCAN", "before_relaxation": {"source": "a calculated one from the Open Quantum Materials Database", "space_group": "Ibam", "cell": {"a": 11.357, "b": 13.078, "c": 6.619}, "sites": [["Sr", "8j", 0.2338, 0.3591, 0], ["Pd", "4a", 0, 0, 0.25], ["Pd", "8j", 0.1124, 0.6361, 0], ["Sn", "4b", 0.5, 0, 0.25], ["Sn", "8g", 0, 0.23, 0.25], ["Sn", "8j", 0.1594, 0.0935, 0]]}}, "values": {"formation_energy_eV_per_atom": -0.683, "energy_above_hull_meV_per_atom": 0, "cohesive_energy_eV_per_atom": 3.9, "band_gap_eV": 0.0, "states_at_fermi_level_per_eV_per_atom": 0.34, "unenhanced_sommerfeld_coefficient_mJ_per_K2_per_mol_of_atoms": 0.81, "density_g_per_cm3": 7.47, "volume_Å3_per_atom": 24.19, "magnetic_order": "none", "formation_energy_with_spin_orbit_eV_per_atom": -0.68, "band_gap_with_spin_orbit_eV": 0.0, "states_at_fermi_level_with_spin_orbit_per_eV_per_atom": 0.34, "dimensions_of_bonding": 3, "is_polar": false, "nearest_neighbours_Å": {"Pd–Sn": 2.64, "Sr–Sn": 3.28}, "neighbours": {"Sr": "10 Sn at 3.28 to 3.62 Å and 3 Pd (1 at 3.41 and 2 at 3.58 Å)", "Pd1": "6 Sn (4 at 2.72 and 2 at 3.04 Å) and 2 Pd at 3.30 Å", "Pd2": "5 Sn (1 at 2.64, 2 at 2.70 and 2 at 2.72 Å) and 3 Sr (1 at 3.41 and 2 at 3.58 Å)", "Sn1": "4 Pd at 2.72 Å, 4 Sn (2 at 3.30 and 2 at 3.47 Å) and 4 Sr at 3.61 Å", "Sn2": "3 Pd (2 at 2.70 and 1 at 3.04 Å), 5 Sn (2 at 3.00, 2 at 3.30 and 1 at 3.47 Å) and 4 Sr (2 at 3.54 and 2 at 3.62 Å)", "Sn3": "3 Pd (1 at 2.64 and 2 at 2.72 Å), 2 Sn at 3.00 Å and 4 Sr (1 at 3.28, 2 at 3.56 and 1 at 3.57 Å)"}, "lowest_mixture_of_other_formulas": [{"formula": "SrPdSn2", "space_group": "Cmcm", "share_of_atoms": 0.8, "formation_energy_eV_per_atom": -0.716, "structure_is_by_analogy": true}, {"formula": "PdSn", "space_group": "Pnma", "share_of_atoms": 0.2, "formation_energy_eV_per_atom": -0.503, "structure_is_from": "the Materials Project"}], "energy_above_that_mixture_meV_per_atom": -10}, "notes_on_the_results": {"notes": ["The relaxed crystal is itself among the listed phases, one from OQMD.", "No lower state came from starting with parallel spins."]}, "run_times": {"relaxation_and_ground_state": ["The learned potential PET-MAD, first guess at the structure, which DFT may not use (20 atoms): 14 s on 4 vCPUs (Intel Xeon).", "r²SCAN single point, 2 runs (20 atoms): 24 s (24 k-points, spin-polarised) and 26 s (80 k-points, light settings) on 4 vCPUs.", "r²SCAN single point, 3 runs (20 atoms): from 10 s to 21 s (both of those: 80 k-points, spin-polarised, light settings) on 16 vCPUs, summing to 50 s.", "r²SCAN relaxation (20 atoms, 96 k-points, 5 steps): 20 s on 16 vCPUs (AMD EPYC).", "r²SCAN single point with band energies (20 atoms, 96 k-points, bands at 108 k-points): 60 s on 16 vCPUs (AMD EPYC).", "r²SCAN single point with density of states (20 atoms, 45 k-points, 360-point k-mesh for the density of states): 16 s on 16 vCPUs (AMD EPYC).", "r²SCAN+SOC single point with density of states (20 atoms, 45 k-points, 360-point k-mesh for the density of states): 48 s on 16 vCPUs (AMD EPYC).", "Together these used 56 vCPU-minutes."]}}